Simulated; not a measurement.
{"formula": "KPt(PO4)2", "space_group": "P-3", "property": "magnetocrystalline anisotropy and orbital moments", "method": {"name": "r²SCAN with spin–orbit coupling, by second variation with a local stand-in for r²SCAN's exchange–correlation kernel in the spins' response", "program": "dft", "known_error": "On 20 ferromagnetic metals in our tests, given their measured structures and orders, it had the measured easy direction for 15 and the anisotropy constant within a factor of two for 10, but another order can reverse its sign."}, "notes": ["These values belong to the calculated collinear order, which may well not be the real one, and another order would have others.", "The finest k-mesh has 2,304 points, with 98 empty bands and a smearing of 0.1 eV.", "An element's sites are numbered as they come in the structure.", "The remaining notes are on the crystal's structure and ground state.", "Without a U, r²SCAN can turn an insulating oxide or halide with moments into a metal.", "r²SCAN can give a metal moments that are too large, or that the real one lacks, and can choose the wrong order."], "caution": "The crystal's structure or ground state is in some doubt; see the notes after the results.", "values": {"anisotropy_constant_MJ_per_m3": null}, "structure": {"cell": {"a": 4.737, "c": 8.434}, "sites": [["K", "1a", 0, 0, 0], ["Pt", "1b", 0, 0, 0.5], ["P", "2d", "1/3", "2/3", 0.2972], ["O", "2d", "1/3", "2/3", 0.1204], ["O", "6g", 0.0343, 0.3482, 0.3607]], "relaxed_in": "r²SCAN", "starting_structure": "a calculated one from the Alexandria database"}, "ground_state": {"method": "r²SCAN", "program": "dft", "energy_above_hull_meV_per_atom": 53, "magnetic_order": "ferromagnetic", "kind_of_order_is_decided_in_this_method": false}, "notes_on_the_results": {"notes": ["None of the figures below is given as a value, since it is an oxide or a halide that comes out as a metal, which is often false and then spoils the anisotropy.", "Spin–orbit coupling is added to the collinear state by second variation. In r²SCAN the spin moments within atomic spheres are Pt 0.22, O1 0.07, O2 0.06 μB. The net spin moment gives μ₀M = 0.07 T.", "The spins come out lying in the plane at right angles to c. Along c they cost 2.27 meV per magnetic atom more, so K = −2.22 MJ/m³, to within about 0.57 from the k-points and their smearing.", "Orbital moments within atomic spheres, in second variation, with the spins along c and then along a, and positive where parallel to the atom's spin: Pt −0.028 and 0.135; O1 0.001 and −0.005; O2 0.002 and 0.010 μB.", "The remaining notes are on the crystal's structure and ground state.", "The magnetic order is undecided, since the lowest states are too close to rank with confidence.", "The Pt ions lie on a symmetry axis and, by a rough count from the net moment, may have their d level partly filled. Uniform strains that split it led to no clearly lower state, but no run started from a Jahn–Teller distortion that alternates from ion to ion. So r²SCAN could have missed a gap that needs such a distortion, or an order of the orbitals or charges.", "The ground state's Fermi level lies about 0.3 eV below a gap of about 2.5 eV, with 1 hole between them for every 12 atoms.", "Spin–orbit coupling takes the ground state's density of states at the Fermi level from 0.25 to 0.16 per eV per atom.", "Spin–orbit coupling takes the ground state's largest spin moment from 0.23 to 0.15 μB."]}, "run_times": {"this_property": ["r²SCAN single point with force-theorem magnetic anisotropy, 2 runs (12 atoms, 288 k-points, spin-polarised): 42 s and 2.2 min (2,304-point k-mesh for the non-self-consistent bands) on 16 vCPUs (Intel Xeon).", "pymatgen, Ewald sums of magnetic dipoles: 2 s on 4 vCPUs (Intel Xeon).", "Together these used 46 vCPU-minutes."]}}